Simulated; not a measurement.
{"material": "amorphous Ge₄₂Se₂₉Te₂₉", "nominal_atomic_percent": {"Ge": 42.0, "Se": 29.0, "Te": 29.0}, "how_its_cells_were_made": "A learned potential (a NEP) cooled 6 melts of about 100 atoms (starting temperature 1200 K) at 0.7 K/ps, under 0.3 GPa, and another, PET-MAD, annealed them. VASP, in r²SCAN+rVV10 without spin, then relaxed each glass's atoms and volume at 0 K. The melts were cooled under a load, which was chosen to bring six trial glasses near their measured densities. So fast a quench leaves more disorder than a real glass has, and the composition may really crystallise or unmix.", "cells": 6, "density": {"method": "The volume that VASP's r²SCAN+rVV10 gave after the learned potential's quench.", "known_error": "It was about 4% under the measured density in 32 chalcogenide glasses and films.", "g_per_cm3": 4.99}, "thermal_conductivity": {"method": "Calculated by the harmonic theory of Allen and Feldman, in r²SCAN+rVV10 without spin, by our plane-wave PAW DFT code. That relaxed each cell's atoms again at its volume, to 0.003 eV/Å, and found its force constants by perturbation theory, at 300 eV and Γ. They were interpolated to 4×4×4 wavevectors, with the long-ranged forces of the Born charges. A mode's diffusivity sums its couplings to the others by the heat flux, and we gave that sum's delta function a Gaussian's standard deviation of 0.35 to 0.36 meV, which is four spacings of the lower half of the modes. The modes have Bose–Einstein statistics, and the structure is frozen at every temperature. Anharmonicity, the long free paths of sound waves, any electrons' heat and a film's interfaces are left out.", "known_error": "It usually reads low, and it failed its check on changes. For about 35 chalcogenide glasses and films at room temperature, it gave a median of about 0.75 of the measured value, and 0.6 to 1.15 for eight in ten. Most bulk selenides read about 0.7, as did Ge₂Sb₂Te₅, the best-measured film, while one laboratory's films and two Te-rich glasses mostly read high. It followed the changes among bulk Ge–Ga–Se glasses, but among like tellurides it did worse than assuming none. Other temperatures are unchecked, and many such glasses soften or crystallise below 600 K.", "numerical_tests": "In tests on about ten chalcogenide cells, another k-point moved the value at 300 K by up to 4%, and the recommended 500 eV by about 1% at most. Leaving out the Born charges' forces lowered it by 2 to 6%. VASP's force constants, with our own sum, gave 7% more in one cell. Twice the atoms moved GeSe₂'s by −1 ± 3%.", "at_300_k_w_per_m_k": 0.157, "its_standard_error_over_the_cells": 0.003, "by_cell_at_300_k_w_per_m_k": {"1": 0.161, "2": 0.142, "3": 0.159, "4": 0.158, "5": 0.157, "6": 0.167}, "thermal_diffusivity_at_300_k_mm2_per_s": 0.119, "by_temperature_w_per_m_k": {"100 K": 0.144, "150 K": 0.152, "200 K": 0.155, "250 K": 0.156, "300 K": 0.157, "400 K": 0.158, "500 K": 0.159, "600 K": 0.159}}, "minimum_thermal_conductivity": {"method": "Cahill and Pohl's formula, for comparison, with the speeds of sound from Voigt's averages of VASP's r²SCAN+rVV10 elastic constants. For those a learned potential proposed how the ions follow a strain.", "known_error": "It reads high. For about 35 chalcogenides, the value at 300 K was a median 1.3 times the measured one, and 1.1 to 2.1 for eight in ten. Such cells' Young's moduli average about 14% under the measured ones, so the speeds are probably a little low.", "longitudinal_and_transverse_speeds_km_per_s": [2.46, 1.35], "at_300_k_w_per_m_k": 0.29, "at_high_temperature_w_per_m_k": 0.3}, "thermodynamics": {"method": "Our harmonic sums over the same r²SCAN+rVV10 modes of our DFT code, at constant volume.", "known_error": "They weren't checked against measurements. They leave out anharmonicity, expansion, the glass transition and the configurational entropy.", "heat_capacity_j_per_g_k": {"100 K": 0.204, "150 K": 0.237, "200 K": 0.252, "250 K": 0.26, "300 K": 0.265, "400 K": 0.269, "500 K": 0.272, "600 K": 0.273}, "vibrational_entropy_at_300_k_j_per_k_and_mole_of_atoms": 43.1, "zero_point_energy_mev_per_atom": 23.8}, "vibrations": {"method": "Our sums over the same harmonic r²SCAN+rVV10 modes and Allen–Feldman diffusivities of our DFT code, with the cells pooled. A participation ratio is 1 where all atoms share a mode's energy equally.", "known_error": "They weren't checked against measurements. In four cells of various glasses, VASP's wavenumbers agreed within about 5 cm⁻¹ (root mean square). So small a cell describes the lowest band poorly, and overstates a localised mode's participation ratio.", "columns": ["per cent of the modes", "their mean diffusivity in mm²/s", "per cent of the conductivity at 300 K", "their mean participation ratio at Γ", "per cent of the infrared intensity at Γ, by the Born charges of every cell"], "by_wavenumber_per_cm": {"0 to 20": [2.0, 0.549, 9.7, 0.34, 0.2], "20 to 40": [8.8, 0.3, 23.0, 0.43, 2.1], "40 to 60": [12.0, 0.224, 23.6, 0.46, 4.0], "60 to 80": [13.0, 0.166, 18.8, 0.48, 5.1], "80 to 100": [10.9, 0.113, 10.6, 0.42, 6.1], "100 to 120": [6.7, 0.068, 3.9, 0.29, 6.5], "120 to 140": [5.7, 0.041, 2.0, 0.2, 8.1], "140 to 160": [6.2, 0.038, 2.0, 0.17, 10.5], "160 to 180": [6.9, 0.032, 1.8, 0.16, 9.8], "180 to 200": [5.8, 0.028, 1.3, 0.13, 11.1], "200 to 220": [5.9, 0.027, 1.3, 0.13, 10.4], "220 to 240": [5.3, 0.025, 1.0, 0.11, 8.5], "240 to 260": [4.3, 0.017, 0.6, 0.09, 7.3], "260 to 280": [3.3, 0.013, 0.3, 0.08, 5.3], "280 to 300": [2.7, 0.008, 0.2, 0.05, 4.5], "300 to 320": [0.4, 0.002, 0.0, 0.03, 0.6]}}, "dielectric_response": {"method": "Perturbation theory in r²SCAN+rVV10 by our DFT code, on one shifted k-point, with the ions' part from the harmonic modes at Γ. One soft mode can dominate that part in a cell, so these are medians over every cell.", "known_error": "These weren't checked against measurements, and defect levels in a quenched cell's gap can inflate them. In 99 chalcogenide cells the electronic constant was a median 6% above that of a method in VASP, and the static one 9%. In every cell, the program warned that the k-points may be too few for this response.", "electronic_dielectric_constant": 12.2, "static_dielectric_constant": 21.9, "mean_born_charges_e": {"Ge": 2.25, "Se": -1.97, "Te": -1.28}}, "run_times": ["r²SCAN+rVV10 relaxation, perturbation theory with a field and Allen–Feldman sums in our DFT code, 6 runs (100 atoms): 944 to 1,258 s each on 16 vCPUs (AMD EPYC)."]}